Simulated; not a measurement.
{"material": "P-6m2 WC(11-20) on Fd-3m ScNi₂(111)", "family": "joints between two conductors", "design": {"substrate": "ScNi2", "film": "WC", "fit": 1}, "method": "One abrupt interface between two stoichiometric slabs in vacuum, at 0 K, with the film strained to the substrate. Indices are on the axes of each space group's standard setting. Each crystal was relaxed beforehand in r²SCAN+rVV10 in VASP. The learned potential PET-MAD ranked its faces and endings, and with D3 chose the arrangement, and but for magnetic metals and some other magnets set the film's thinning and inner displacements and each slab's far face, which DFT holds as they are. r²SCAN+rVV10 in our DFT code (PAW, 480 eV, dipole correction) relaxed up to 6 Å on each side of the interface, and the same atoms of each slab alone, for up to three pairs of endings. The values are those of the pair with the highest work of separation less the cost of its two cuts, which is the potential's less what the bare slabs gain in DFT.", "check_against_measurements": {"summary": "The works were compared with published values for 30 pairs. The 6 pairs of solid elements, whose values rest on estimated surface energies, were 0.27 J/m² off (root mean square), but the 24 of a metal on a carbide, nitride or boride, mostly measured as liquid drops and then raised by 28% (the median by which the solid metals' calculated surface energies exceed their liquids' measured surface tensions), were 1.3 J/m² too high on average, and their differences hardly beat predicting none (1.15 against 1.26 J/m²). The work functions of 41 faces, nearly all of elements, were 0.31 eV off, and 0.11 eV too low on average. Works between other compounds, and the distance, are unchecked. About a fifth of the library was added after this comparison: most of its magnets, ordered alloys and semimetals, every crystal of over 24 atoms, and those with Pr, Nd or a noble gas.", "properties": {"work of separation": {"bar": "missed, with an error in a change of 1.18 J/m², against a bar of 0.45 and 1.44 for predicting no change", "least_change_taken_as_resolved": "1.45 J/m²"}, "contact potential": {"bar": "missed, with an error in a change of 0.41 eV, against a bar of 0.30 and 0.82 for predicting no change", "least_change_taken_as_resolved": "0.45 eV"}}}, "warnings": ["Nothing tests how far the two crystals would react in time, or whether this interface could be grown. Other faces, endings or oxygen contents can give very different values."], "substrate": {"formula": "ScNi2", "space_group": "Fd-3m", "lattice_lengths_A": [6.838, 6.838, 6.838], "face": "(111)", "cells_in_the_ending": 1, "outer_planes_before_relaxing": "Ni₃, Sc at 1.5 Å, Ni at 2.0 Å, Sc at 2.5 Å", "on_the_relaxed_bare_face": "each element's outermost atom lies at a depth of 0.0 Å for Ni and 1.1 Å for Sc", "bare_work_function_eV": 4.77}, "film": {"formula": "WC", "space_group": "P-6m2", "lattice_lengths_A": [2.905, 2.905, 2.833], "face": "(11-20)", "cells_in_the_ending": 1, "outer_planes_before_relaxing": "WC, WC at 1.5 Å, WC at 2.9 Å", "on_the_relaxed_bare_face": "each element's outermost atom lies at a depth of 0.0 Å for W and 0.0 Å for C", "note": "The lattice lengths are the unstrained crystal's, and the bare levels the strained film's.", "bare_work_function_eV": 4.68}, "fit": "3 cells of WC(11-20) on 2 of ScNi₂(111), with [1-100] along [10-1], in 40.5 Å² and 84 atoms; the film is strained by −1.5% and −3.9% in the plane and +1.6% along its normal", "values": {"work_of_separation_J_per_m2": 4.52, "shortest_distance_across_A": 1.98, "contact_potential_eV": -0.09}, "standard_errors": {"work_of_separation_J_per_m2": 0.05, "contact_potential_eV": 0.5, "shortest_distance_across_A": 0.02}, "definitions": {"work_of_separation_J_per_m2": "The energy to part the interface into two relaxed slabs, with the film still strained.", "shortest_distance_across_A": "The shortest distance between an atom of the substrate and one of the film.", "contact_potential_eV": "The film's work function less the substrate's, on the bare faces that join.", "standard_errors": "Rough allowances for tied endings, a field in a slab, charge in r²SCAN's bands or a semimetal's gap on the k-mesh. They aren't statistical, and leave out the method's own error."}, "search": ["the learned potential PET-MAD, with D3's dispersion, relaxed 30 placings of 3 pairs of endings, and has a work of separation of 4.78 J/m² for this one", "ScNi₂ ends, before relaxing and in one cell of its face, in Ni₃, Sc at 1.5 Å, Ni at 2.0 Å, Sc at 2.5 Å", "WC ends, before relaxing and in one cell of its face, in WC, WC at 1.5 Å, WC at 2.9 Å"], "other_endings": ["in the same DFT with ScNi₂ ending in Sc, Ni at 0.5 Å, Sc at 1.0 Å, Ni₃ at 2.5 Å, which ranks 0.08 J/m² behind: contact potential +0.91 eV and work of separation 4.41 J/m², with a bare work function of 3.77 eV for ScNi₂ and C–Ni nearest across (its joined cell's furthest atom, of Ni, moved 0.92 Å)", "in the same DFT with ScNi₂ ending in Sc, Ni₃ at 1.5 Å, Sc at 3.0 Å, which ranks 1.13 J/m² behind: contact potential +1.92 eV and work of separation 3.57 J/m², with a bare work function of 2.76 eV for ScNi₂ and C–Ni nearest across (its joined cell's furthest atom, of Sc, moved 2.48 Å; less sure, for a rearranged joined cell)", "another pair of endings ties with the first, in this ranking or in the potential's alone, so its values could have come first"], "bonding": "shortest distance across 1.98 Å (C–Ni, the film's atom first); contacts within 1.17 times their covalent radii and 0.7 Å of both atoms' shortest: C–Ni 14.8 per nm² at 1.98–2.21 Å, W–Ni 24.7 per nm² at 2.35–2.88 Å, C–Sc 2.5 per nm² at 2.84 Å", "structure": {"cell_A": [[4.835, 0.0, 0.0], [0.0, 8.374, 0.0], [0.0, 0.0, 35.84]], "symbols": "Sc Ni Sc Ni Ni Ni Sc Ni Sc Ni Ni Ni Sc Ni Sc Ni Ni Ni Sc Ni Sc Ni Ni Ni Sc Ni Sc Ni Ni Ni Sc Ni Sc Ni Ni Ni W C W C W C W C W C W C W C W C W C W C W C W C W C W C W C W C W C W C W C W C W C W C W C W C", "substrate_atoms": 36, "positions_from_the_learned_potential_A": [[0.0, 8.37, 6.78], [0.0, 2.79, 7.27], [2.42, 1.39, 7.84], [3.62, 3.49, 9.21], [1.21, 3.49, 9.21], [0.0, 1.39, 9.21], [2.42, 1.4, 10.76], [4.83, 0.0, 11.19], [0.0, 2.79, 11.69], [3.66, 0.7, 13.16], [1.23, 0.68, 13.16], [2.42, 2.79, 13.12], [4.82, 2.72, 14.58], [2.46, 1.44, 15.1], [0.09, 8.37, 16.0], [1.05, 2.31, 16.83], [3.49, 2.12, 17.33], [4.47, 4.28, 17.43], [2.42, 4.18, 6.78], [2.42, 6.98, 7.27], [0.0, 5.58, 7.84], [1.2, 7.68, 9.21], [3.63, 7.68, 9.21], [2.42, 5.58, 9.21], [4.83, 5.58, 10.76], [2.42, 4.19, 11.19], [2.42, 6.98, 11.69], [1.19, 4.87, 13.19], [3.61, 4.88, 13.15], [0.02, 6.98, 13.2], [2.5, 6.99, 14.59], [4.75, 5.54, 15.18], [2.48, 4.09, 15.65], [4.04, 6.66, 17.66], [1.56, 6.0, 16.71], [2.47, 8.33, 16.92], [4.1, 4.02, 29.06], [2.64, 5.42, 29.0], [1.75, 4.02, 27.69], [0.12, 5.42, 27.67], [4.17, 4.02, 26.18], [2.54, 5.42, 26.18], [1.75, 4.02, 24.72], [0.12, 5.42, 24.72], [4.16, 4.02, 23.23], [2.54, 5.41, 23.23], [1.75, 4.02, 21.74], [0.12, 5.41, 21.77], [4.17, 4.02, 20.23], [2.54, 5.41, 20.28], [1.78, 4.03, 18.79], [0.18, 5.42, 18.89], [4.1, 6.81, 29.06], [2.64, 8.21, 29.0], [1.75, 6.81, 27.69], [0.12, 8.21, 27.67], [4.17, 6.81, 26.18], [2.54, 8.21, 26.18], [1.75, 6.81, 24.72], [0.12, 8.21, 24.72], [4.16, 6.81, 23.24], [2.53, 8.21, 23.24], [1.74, 6.81, 21.78], [0.11, 8.22, 21.77], [4.16, 6.81, 20.31], [2.53, 8.22, 20.32], [1.7, 6.85, 18.89], [0.08, 8.14, 18.86], [4.1, 1.23, 29.06], [2.64, 2.62, 29.0], [1.75, 1.23, 27.69], [0.12, 2.62, 27.67], [4.17, 1.23, 26.18], [2.54, 2.63, 26.18], [1.75, 1.23, 24.72], [0.12, 2.63, 24.72], [4.16, 1.24, 23.22], [2.53, 2.63, 23.23], [1.74, 1.24, 21.77], [0.11, 2.62, 21.73], [4.15, 1.24, 20.22], [2.52, 2.63, 20.26], [1.67, 1.2, 18.89], [0.1, 2.65, 18.67]], "relaxed_positions_A": [[0.0, 8.37, 6.78], [0.0, 2.79, 7.27], [2.42, 1.39, 7.84], [3.62, 3.49, 9.21], [1.21, 3.49, 9.21], [0.0, 1.39, 9.21], [2.42, 1.4, 10.76], [4.83, 0.0, 11.19], [0.0, 2.79, 11.69], [3.66, 0.69, 13.17], [1.24, 0.68, 13.17], [2.42, 2.8, 13.14], [4.84, 2.72, 14.58], [2.48, 1.44, 15.11], [0.08, 8.37, 16.05], [1.09, 2.3, 16.85], [3.53, 2.15, 17.39], [4.56, 4.31, 17.33], [2.42, 4.18, 6.78], [2.42, 6.98, 7.27], [0.0, 5.58, 7.84], [1.2, 7.68, 9.21], [3.63, 7.68, 9.21], [2.42, 5.58, 9.21], [4.83, 5.58, 10.76], [2.42, 4.19, 11.19], [2.42, 6.98, 11.69], [1.2, 4.88, 13.2], [3.62, 4.88, 13.16], [0.03, 6.98, 13.19], [2.5, 7.02, 14.6], [4.77, 5.57, 15.18], [2.5, 4.1, 15.67], [4.0, 6.62, 17.66], [1.57, 6.01, 16.74], [2.48, 8.35, 16.93], [4.05, 4.01, 29.1], [2.6, 5.4, 29.03], [1.71, 4.01, 27.72], [0.08, 5.4, 27.71], [4.12, 4.01, 26.22], [2.49, 5.4, 26.22], [1.7, 4.01, 24.75], [0.07, 5.4, 24.75], [4.12, 4.01, 23.26], [2.5, 5.4, 23.27], [1.71, 4.01, 21.79], [0.08, 5.39, 21.79], [4.15, 4.01, 20.27], [2.51, 5.39, 20.32], [1.76, 4.03, 18.82], [0.16, 5.41, 18.92], [4.05, 6.8, 29.1], [2.6, 8.19, 29.03], [1.71, 6.8, 27.72], [0.08, 8.19, 27.71], [4.12, 6.8, 26.22], [2.49, 8.19, 26.22], [1.7, 6.8, 24.75], [0.07, 8.2, 24.75], [4.12, 6.8, 23.27], [2.49, 8.2, 23.28], [1.7, 6.8, 21.82], [0.07, 8.2, 21.79], [4.13, 6.8, 20.33], [2.49, 8.2, 20.35], [1.69, 6.83, 18.94], [0.06, 8.13, 18.88], [4.05, 1.22, 29.1], [2.6, 2.61, 29.03], [1.71, 1.22, 27.72], [0.08, 2.61, 27.71], [4.12, 1.22, 26.22], [2.49, 2.61, 26.22], [1.7, 1.22, 24.75], [0.07, 2.61, 24.75], [4.12, 1.22, 23.26], [2.49, 2.62, 23.27], [1.7, 1.22, 21.8], [0.07, 2.61, 21.77], [4.12, 1.22, 20.27], [2.5, 2.62, 20.3], [1.66, 1.18, 18.92], [0.13, 2.65, 18.73]], "largest_force_eV_per_A": 0.031}, "run_times": ["structure search with the learned potential PET-MAD and D3 (84 atoms): 207 s on 16 vCPUs (AMD EPYC).", "r²SCAN+rVV10 relaxation of a slab in our DFT code, 7 runs (36 to 84 atoms): 30 to 196 s each on 16 vCPUs (AMD EPYC).", "r²SCAN+rVV10 single point of a slab in our DFT code, 7 runs (36 to 84 atoms): 18 to 161 s each on 16 vCPUs (AMD EPYC)."]}